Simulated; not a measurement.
{"formula": "W3O8", "space_group": "Cmmm", "property": "magnetic ground state among collinear orders", "method": {"name": "r²SCAN+U (U = 3 eV on W)", "program": "dft", "known_error": "On oxides and halides with a U in our tests, it told rightly whether a magnet has a net moment or is an antiferromagnet in 158 of 184, missed measured ordered moments by 0.3 μB on average, and gave an order to 10 of 11 that really have none. Its competing phases and elements may have used one too. Put on one zero, their energies agreed within 0.13 meV per atom in nine of ten, but about one magnetic run in fifty ended in another state."}, "notes": ["The moments are spins alone, and a site's is that within a sphere whose radius is about 0.4 of its atom's shortest bond. That holds only a third to three quarters of a 4d or 5d ion's spin.", "A label such as W1 counts that element's sites, in the structure's order.", "The values with spin–orbit coupling rest on a further run, with no atom moved and the spins started along c. All the others leave it out.", "The polarisation is averaged over about 0.1 eV.", "The magnetic orders were compared without spin–orbit coupling, which is strong on W, and can change which is lowest.", "A U can give moments to a compound with one d electron that really has none, as it does the metal SrVO₃, and VO₂, whose ions really pair."], "caution": "Some of these results are doubtful; see the notes after them.", "structure": {"cell": {"a": 6.367, "b": 10.494, "c": 3.788}, "sites": [["W", "2a", 0, 0, 0], ["W", "4i", 0, 0.3156, 0], ["O", "2b", 0.5, 0, 0], ["O", "2d", 0, 0, 0.5], ["O", "4j", 0, 0.3102, 0.5], ["O", "8p", 0.1855, 0.1516, 0]], "relaxed_in": "r²SCAN+U (U = 3 eV on W)", "starting_structure": "a calculated one from the Materials Project"}, "values": {"magnetic_order": "ferromagnetic", "kind_of_order_is_decided_in_this_method": true, "net_moment_μB_per_formula_unit": 2.0, "magnetisation_T": 0.18, "site_moments_μB": {"W1": 0.52, "W2": 0.27, "O1": -0.05, "O2": -0.07, "O3": -0.07}, "spin_polarisation_at_fermi_level_percent": 85, "with_spin_orbit": {"sizes_of_spin_moments_μB": {"W": {"from": 0.26, "to": 0.51}}, "net_spin_moment_μB_per_formula_unit": 1.94}, "without_it_on_the_same_k_points": {"sizes_of_spin_moments_μB": {"W": {"from": 0.25, "to": 0.52}}, "net_spin_moment_μB_per_formula_unit": 1.93}, "list_of_orders": [{"order": "parallel spins", "energy_meV_per_magnetic_atom": 0}, {"order": "spins opposed in all of the W1–W2 pairs at 3.31 Å, all of the W2–W2 pairs at 3.47 Å, none of the W1–W2 pairs at 3.72 Å, none of the W1–W1 pairs at 3.79 Å, none of the W2–W2 pairs at 3.87 Å and all of the W1–W1 pairs at 6.14 Å", "energy_meV_per_magnetic_atom": 11.5}, {"order": "spins opposed in none of the W1–W2 pairs at 3.31 Å, half of the W2–W2 pairs at 3.47 Å, half of the W1–W2 pairs at 3.72 Å, none of the W1–W1 pairs at 3.79 Å, all of the W2–W2 pairs at 3.87 Å and half of the W1–W1 pairs at 6.14 Å", "energy_meV_per_magnetic_atom": 16.8}]}, "ground_state": {"method": "r²SCAN+U", "program": "dft", "energy_above_hull_meV_per_atom": 14}, "notes_on_the_results": {"notes": ["By their coarse meshes of k-points, the list's energies can be several meV off.", "The pairs that O bridges at over 140° are W–O–W at 3.79 Å (177 to 180°) and 3.87 Å (180°).", "This is the lowest state found from 15 collinear starts. The list's distances and energies, per W, are from rougher runs with fewer k-points, on the structure relaxed from parallel spins. With the two compared states relaxed and with the full k-points, the best other state of short period (spins opposed in none of the W1–W2 pairs at 3.31 Å, all of W2–W2 at 3.47 Å, all of W1–W2 at 3.72 Å, none of W1–W1 at 3.79 Å, none of W2–W2 at 3.87 Å and all of W1–W1 at 6.14 Å) lies 21 meV per W higher. An order that turns over less often, as with two layers up and two down, lies closer to parallel spins, at +11.8 meV per W with the full k-points, but isn't counted as the best other state. At least one more order whose period is longer than the shortest in its direction lies closer too, and isn't counted either. The list leaves out further states, from +22 up.", "The electrons with a U may settle in several states, and this is the lowest that a search found in this cell.", "The minority spin has a gap of 2.50 eV, with the Fermi level within 0.05 eV of its upper edge.", "The crystal comes out as a metal with its U, which suits insulators: a U favours moments, and an order of charges or orbitals that would open a gap can be missed.", "A U works against bonds between atoms of Mo or W, and favours moments in their place: in our tests with r²SCAN, it removed the pairs of MoO₂'s measured structure, and took the real La₂Mo₂O₇ from 9 to 67 meV per atom above the hull. Here such atoms have moments and lie near enough to bond, so those moments, the structure and any gap may be false, and the crystal may seem more stable than it is."]}}